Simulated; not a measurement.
{"formula": "MoN", "space_group": "P-6m2", "property": "phonon spectrum", "method": {"name": "harmonic phonons by finite displacements in r²SCAN", "program": "The DFT code for the forces and phonopy 4.13 for the interpolation, with our own scripts for the force constants and sums", "known_error": "In our tests on crystals that r²SCAN makes metals without moments, the entropy at 298 K was typically 2% from the measured one and at worst 13% too low (13 crystals), the highest optical frequency at Γ, without any longitudinal shift, typically 4% and at worst 14% (14), and the zone's boundary wasn't tested."}, "notes": ["The force constants are from frozen waves at 12 distinct wavevectors, on a superlattice that is at least 11 Å across.", "The electrons are smeared by 0.15 eV, which weakens any anomaly that comes from the Fermi surface.", "The sums over the modes are given whether or not the crystal survives to each temperature, and leave out anharmonicity, thermal expansion and the electrons' part.", "The k-points can move a metal's low modes far: in our tests a denser mesh raised one by half in one metal, and made a large imaginary one real in another.", "An instability that the Fermi surface causes between the calculated wavevectors could be missed, as could a weak one to a uniform strain.", "The Debye temperature is that of a Debye spectrum with the same mean frequency, and can lie far from the usual one, which rests on the sound waves.", "The dispersion's lines are in the reciprocal axes of the conventional cell, and run from Γ up to the wave that doubles the primitive cell. A point with * is interpolated, which is least sure for the lowest branches, and can make a real mode imaginary."], "caution": "The crystal's structure or ground state is in some doubt; see the notes after the results.", "structure": {"cell": {"a": 2.862, "c": 2.84}, "sites": [["Mo", "1a", 0, 0, 0], ["N", "1d", "1/3", "2/3", 0.5]], "relaxed_in": "r²SCAN", "starting_structure": "a calculated one from the Open Quantum Materials Database"}, "values": {"has_imaginary_modes": false, "highest_frequency_cm-1": 583, "optical_frequencies_at_gamma_cm-1": [497, 499, 499], "frequencies_at_zone_boundary_cm-1": {"L": [124, 218, 261, 394, 489, 512], "M": [131, 145, 186, 220, 436, 583], "A": [148, 148, 316, 415, 415, 501]}, "dispersion_cm-1": {"(ζ, 0, 0)": {"ζ = 0": [0, 0, 0, 497, 499, 499], "ζ = 1/8*": [57, 90, 146, 457, 493, 510], "ζ = 1/4": [102, 144, 227, 359, 474, 536], "ζ = 3/8*": [126, 152, 218, 260, 449, 568], "ζ = 1/2": [131, 145, 186, 220, 436, 583]}, "(ζ, ζ, 0)": {"ζ = 0": [0, 0, 0, 497, 499, 499], "ζ = 1/6*": [109, 175, 233, 324, 477, 540], "ζ = 1/4": [116, 213, 214, 234, 478, 564], "ζ = 1/3*": [107, 174, 231, 244, 490, 568], "ζ = 1/2": [131, 145, 186, 220, 436, 583]}, "(0, 0, ζ)": {"ζ = 0": [0, 0, 0, 497, 499, 499], "ζ = 1/8*": [46, 46, 120, 472, 480, 480], "ζ = 1/4": [96, 96, 228, 442, 442, 444], "ζ = 3/8*": [135, 135, 296, 419, 419, 473], "ζ = 1/2": [148, 148, 316, 415, 415, 501]}}, "density_of_states": {"bin_width_cm-1": 40, "percent_of_modes": [0, 0, 2, 9, 14, 15, 10, 2, 2, 2, 12, 14, 8, 6, 2]}, "mean_frequency_cm-1": 323, "mean_frequency_by_element_cm-1": {"Mo": 207, "N": 440}, "debye_temperature_of_the_mean_frequency_K": 620, "widest_gap_cm-1": 0, "zero_point_energy_meV_per_atom": 60.1, "vibrational_free_energy_meV_per_atom": {"50 K": 60, "100 K": 59, "200 K": 51, "298 K": 35, "600 K": -52, "1000 K": -224}, "vibrational_entropy_J_per_K_mol_atoms": {"50 K": 0.6, "100 K": 3.8, "200 K": 12.0, "298 K": 19.3, "600 K": 34.8, "1000 K": 47.0}, "isochoric_heat_capacity_J_per_K_mol_atoms": {"50 K": 2.0, "100 K": 7.8, "200 K": 16.1, "298 K": 20.1, "600 K": 23.5, "1000 K": 24.4}, "isochoric_specific_heat_at_298_K_J_per_g_K": 0.365, "mean_on_site_force_constant_N_per_m": {"Mo": 268, "N": 167}, "rms_displacement_along_one_axis_at_298_K_Å": {"Mo": 0.051, "N": 0.068}, "rms_displacement_along_one_axis_at_0_K_Å": {"Mo": 0.031, "N": 0.054}, "rms_displacement_by_axis_at_298_K_Å": {"Mo": {"c": 0.051, "perpendicular to c": 0.051}, "N": {"c": 0.077, "perpendicular to c": 0.063}}}, "ground_state": {"method": "r²SCAN", "program": "dft", "energy_above_hull_meV_per_atom": 140, "magnetic_order": "none"}, "notes_on_the_results": {"notes": ["The zone's boundary is listed only where a wave doubles the cell. The softest mode there has 100% of its kinetic energy on Mo, and moves the atoms mostly perpendicular to c. Mo moves furthest.", "The spectrum has no gap wider than 6 cm⁻¹.", "The remaining notes are on the crystal's structure and ground state.", "Another structure of this formula, a measured one (COD 1532798) in space group P6_3mc, lies 107 meV per atom below the crystal."]}, "run_times": {"this_property": ["r²SCAN single point (2 atoms, 24×24×24 k-mesh): 11 s on 4 vCPUs (AMD EPYC).", "r²SCAN single point, 28 runs: from 13 s (2 atoms, 24×24×24 k-mesh) to 48 s (8 atoms, 3,456 k-points) on 16 vCPUs (AMD EPYC), summing to 16 min.", "phonopy, phonon spectrum and thermal properties from given force constants (2 atoms): 3 s on 4 vCPUs (AMD EPYC).", "phonopy, phonon density of states from given force constants (2 atoms): 2 s on 4 vCPUs (Intel Xeon).", "phonopy, phonon dispersion from given force constants (2 atoms): 1 s on 4 vCPUs (Intel Xeon).", "Together these used 4.3 vCPU-hours."]}}